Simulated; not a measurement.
{"formula": "Ta2BC", "space_group": "Cmcm", "property": "orbital make-up of the electronic states", "method": {"name": "r²SCAN, with Löwdin's projections of the states", "program": "our DFT code", "known_error": "In our tests on 61 crystals, our DFT code and VASP agreed within 0.05 eV on a centre and 1 point on a share nine times in ten, but another choice of orbitals often changes a share by 10 to 60% of itself, and typically moves a centre by 0.1 eV, or by 0.3 for an early metal's d and 0.7 for a metal's p."}, "notes": ["Our DFT code projects the states on free atoms' orbitals, made orthogonal by Löwdin's method, and our own script averages over energy, so counts and shares are approximate.", "A shell's centre is the mean energy of the middle 80% of its filled states, over all its element's atoms, and its marks are the means around their 10% and 90% points. Its count includes its share of the bonds, so a formally empty shell has one too.", "Energies are from the Fermi level, and states are counted down to −17 eV. A shell may have gaps between its marks, so its centre is a mean and needn't be a level. Weight in a distant band can pull a mark far out, and the centre too.", "Densities of states are of both spins, and are converged to about 5%, except beside narrow peaks and in dips. Those at the Fermi level are averaged over about 0.1 eV, so beside a steep edge they take in its tail.", "The rest of the states lies in shells that aren't named, such as most elements' outer s, or in no orbital, as between the atoms. Most metals' empty p shells aren't projected on, so their neighbours' counts and shares take in part of that weight.", "These states are calculated without spin–orbit coupling, which would split Ta 5d."], "structure": {"cell": {"a": 3.209, "b": 18.002, "c": 3.134}, "sites": [["Ta", "4c", 0, 0.0719, 0.25], ["Ta", "4c", 0, 0.3088, 0.25], ["B", "4c", 0, 0.4728, 0.25], ["C", "4c", 0, 0.1898, 0.25]], "relaxed_in": "r²SCAN", "starting_structure": "a calculated one from the Alexandria database"}, "values": {"filled_shells": {"Ta 5d": {"electrons_per_atom": 3.9, "centre_eV": -4.06, "lower_mark_eV": null, "upper_mark_eV": -0.7}, "B 2p": {"electrons_per_atom": 2.6, "centre_eV": -4.88, "lower_mark_eV": null, "upper_mark_eV": -2.5}, "C 2p": {"electrons_per_atom": 3.3, "centre_eV": -5.07, "lower_mark_eV": -7.2, "upper_mark_eV": -2.7}}, "states_at_the_fermi_level_per_eV_per_atom": 0.32, "mean_states_per_eV_per_atom_in_ranges_from_the_fermi_level": {"−1.5 to 0 eV": 0.27, "−0.3 to 0 eV": 0.38, "0 to 0.3 eV": 0.35, "0 to 1.5 eV": 0.32}, "shares_at_the_fermi_level_percent": {"Ta 5d": 80, "C 2p": 10, "B 2p": 5, "the rest": 5}, "states_at_the_fermi_level_per_eV_per_atom_of_its_element": {"Ta 5d": 0.52, "B 2p": 0.065, "C 2p": 0.13}}, "ground_state": {"method": "r²SCAN", "program": "our DFT code", "energy_above_hull_meV_per_atom": 46, "magnetic_order": "none"}, "notes_on_the_results": {"notes": ["Part of Ta 5d lies far down, among the s bands, which pull its lower mark down to −9.4 eV, so that isn't given as a value.", "Part of B 2p lies far down, among the s bands, which pull its lower mark down to −9.2 eV, so that isn't given as a value.", "Within 1.5 eV of the Fermi level the density of states, per eV and atom and averaged over about 0.1 eV, is highest (0.43) at −0.30 eV. Within 1.5 eV of the Fermi level it is lowest (0.16) at −1.05 eV."]}, "run_times": {"this_property": ["Our DFT code, r²SCAN single point with density of states (8 atoms, 11×11×11 k-mesh, 21×21×21 k-mesh for the density of states): 26 s on 16 vCPUs (AMD EPYC)."]}}